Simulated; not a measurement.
{"formula": "Ba3Sr2InAl5", "space_group": "P-6m2", "property": "Bader charges", "method": {"name": "r²SCAN, with Bader's analysis of the density", "program": "our DFT code", "known_error": "In our tests on over 100 crystals, our DFT code's and VASP's mean charges of an element differed by 0.01 e in the median, and by about 0.3 e at most, in perchlorates, where our DFT code's match a calculation with all the electrons."}, "notes": ["Sites are numbered by element in the order of the structure's list, and are given only where an element's atoms differ by 0.05 e or more.", "A Bader charge is not an oxidation state: in a salt it's usually smaller, and in an alloy it also counts how the atoms share the space.", "Our own script averages the atoms' charges, and gives any maximum of the density on a bond between two like atoms of a non-metal or metalloid to those atoms.", "Electrons between the atoms, as in an electride, count as an atom's unless the density has a maximum there."], "caution": "The crystal's structure or ground state is in some doubt; see the notes after the results.", "structure": {"cell": {"a": 5.958, "c": 11.273}, "sites": [["Ba", "1a", 0, 0, 0], ["Ba", "2h", "1/3", "2/3", 0.2034], ["Sr", "2i", "2/3", "1/3", 0.3352], ["In", "1e", "2/3", "1/3", 0], ["Al", "2g", 0, 0, 0.3193], ["Al", "3k", 0.174, 0.826, 0.5]], "relaxed_in": "r²SCAN", "starting_structure": "a calculated one from the Open Quantum Materials Database"}, "values": {"mean_charges_e": {"Ba": 1.03, "Sr": 1.24, "In": -1.88, "Al": -0.74}, "charges_of_unlike_sites_e": {"Ba1": 1.0, "Ba2": 1.05, "Al1": -0.97, "Al2": -0.59}, "mean_basin_volumes_Å3": {"Ba": 32.6, "Sr": 21.8, "In": 58.6, "Al": 29.3}}, "ground_state": {"method": "r²SCAN", "program": "our DFT code", "energy_above_hull_meV_per_atom": 8, "magnetic_order": "ferromagnetic"}, "notes_on_the_results": {"notes": ["The remaining notes are on the crystal's structure and ground state.", "DFT often gives a metal weak moments that the real one lacks, so this one's may not be real."]}, "run_times": {"this_property": ["Our DFT code, r²SCAN single point with Bader charges (11 atoms, 486 k-points, spin-polarised): 50 s on 16 vCPUs (AMD EPYC)."]}}